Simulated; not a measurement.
{"formula": "Rb2LaNpSe4", "space_group": "P2/m", "property": "band gap", "method": {"name": "HSE06, without phonons or spin–orbit coupling", "program": "dft", "known_error": "We have no test on such magnets, and in our tests on four magnetic dioxides of actinides HSE06 missed the measured gap by 0.3 eV on average."}, "notes": ["Whether the gap is direct is judged in the zone of the magnetic cell, which is twice as large as the crystal's primitive cell and folds its bands.", "Spin–orbit coupling, which is left out, splits a partly filled f shell, and may change this gap markedly.", "The remaining notes are on the crystal's structure and ground state.", "A partly filled 5f shell has several states in r²SCAN, and a calculation can end in one that is up to 0.1 eV per atom above the lowest, with another gap and another ranking of the magnetic orders.", "The ground state's moments on neptunium are the spins alone, without the orbital moments that spin–orbit coupling brings. The real moments on neptunium, and their order, may be quite different, or they may vanish.", "r²SCAN puts the filled 5f levels of neptunium too high and the empty ones too low, so the real gap may be much wider than r²SCAN's.", "r²SCAN+rVV10 can choose the wrong magnetic order, or give one to a crystal that really has none."], "caution": "The crystal's structure or ground state is in some doubt; see the notes after the results.", "structure": {"cell": {"a": 7.601, "b": 4.388, "c": 8.271, "beta": 107.82}, "sites": [["Rb", "1a", 0, 0, 0], ["Rb", "1e", 0.5, 0.5, 0], ["La", "1f", 0, 0.5, 0.5], ["Np", "1g", 0.5, 0, 0.5], ["Se", "2m", 0.2395, 0, 0.7042], ["Se", "2n", 0.2709, 0.5, 0.2985]], "relaxed_in": "r²SCAN+rVV10", "starting_structure": "a calculated one from the Alexandria database"}, "values": {"band_gap_eV": 1.88, "gap_type": "direct", "least_direct_gap_eV": 1.88, "band_gap_with_spin_orbit_eV": null}, "ground_state": {"method": "r²SCAN+rVV10", "program": "dft", "energy_above_hull_meV_per_atom": 1, "band_gap_eV": 0.98, "band_gap_with_spin_orbit_eV": 0.81, "magnetic_order": "antiferromagnetic", "kind_of_order_is_decided_in_this_method": false}, "notes_on_the_results": {"notes": ["HSE06 was started in more than one way, since it can stay in whichever state of an open shell it begins with.", "The run that is given began from a filling of the orbitals that a search in PBEsol+U had found, with a U on the d or f orbitals in its semilocal first stage alone.", "It ends 0.4 meV per atom below the state that HSE06 reaches from r²SCAN+rVV10's moments alone, on the same structure.", "Another state of the electrons lies only 0.4 meV per atom above this one in HSE06, and has a gap of about 1.8 eV, so the result hangs on a very small difference in energy.", "HSE06 with spin–orbit coupling isn't set up here for magnets. The change that the coupling makes in r²SCAN+rVV10 would leave a gap of 1.71 eV, but what it does to this partly filled shell there needn't hold in HSE06.", "The remaining notes are on the crystal's structure and ground state.", "The magnetic order is undecided, since the lowest states are too close to rank with confidence.", "The gap depends on the order: in r²SCAN+rVV10 and on the same k-points, another state, with a net moment of 4.0 μB per formula unit, has a gap that is 0.16 eV narrower."]}, "run_times": {"this_property": ["HSE06 single point with band energies (16 atoms, 18 k-points, bands at 6 k-points, spin-polarised): 38 min on 16 vCPUs (Intel Xeon).", "HSE06 single point with band energies (16 atoms, 18 k-points, bands at 6 k-points, spin-polarised): 9.5 min on 32 vCPUs (Intel Xeon).", "PBEsol+U single point, with its SCF unconverged (16 atoms, 6 k-points, spin-polarised): 37 s on 4 vCPUs (AMD EPYC).", "PBEsol+U single point, 2 runs (16 atoms, 6 k-points, spin-polarised): 21 s to 4.7 min each on 4 vCPUs (Intel Xeon).", "PBEsol+U search for the lowest filling of the orbitals (16 atoms, 6 k-points, spin-polarised, light settings): 3.0 min on 4 vCPUs (Intel Xeon).", "Together these used 16 vCPU-hours."]}}